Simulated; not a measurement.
{"series": "Capture at the levels of Ge_Si–N_O in α-quartz SiO₂", "what_changes": "the charge", "about": "These values are gathered from the members' own records, and the series may have further members that aren't given here. A pair of members is compared in the methods that have both. The methods disagree on it if two put it in opposite orders, each by more than any stated margin, and it's otherwise too close to tell if one is within that margin. Signs are counted likewise. A percentage is null where the mean size is within the margin. Agreement between methods doesn't show that they're right.", "quantities": [{"quantity": "the level above the valence band, in eV", "methods_and_checks": ["DFT, in supercells of 120 to 224 sites, with the screened hybrid HSE06, r²SCAN with 1/ε∞ of exact exchange (DD-r²SCAN), the middle-range hybrid HISS and plain r²SCAN. Each has its own band edges and its own curves, along the line between the two charges' minima. A small v is a vacancy. HSE06's levels passed their lab check, missing 55 measured ones, mostly in Si, Ge and GaN, by 0.13 eV on average (10% of the gap), while HISS's and r²SCAN's failed it. HSE06's differences within a host missed by 0.14 eV, nearly their own mean size, its only three in oxides were about 0.4 eV too shallow, and no gate oxide or silicon nitride was checked."], "members": [{"member": "(+1/0)", "note": "Its own record has further notes.", "HSE06": 1.17, "DD-r²SCAN": 2.92, "HISS": 1.83, "r²SCAN": 0.36}, {"member": "(0/-1)", "note": "Its own record has further notes.", "HSE06": 3.62, "DD-r²SCAN": 5.51, "HISS": 4.41, "r²SCAN": 2.76}], "agreement": {"margin": 0.03, "all methods": {"on_each_member's_sign": {"agree": 2, "disagree": 0}, "on_each_pair's_order": {"disagree": 0}}, "DD-r²SCAN against HSE06": {"on_each_member's_sign": {"agree": 2, "disagree": 0}, "on_each_pair's_order": {"disagree": 0}, "mean_difference": 1.82, "mean_absolute_difference_as_percent_of_the_mean_size": 76.0, "mean_absolute_difference_in_changes_between_members_as_percent_of_their_mean_size": 5.7}, "HISS against HSE06": {"on_each_member's_sign": {"agree": 2, "disagree": 0}, "on_each_pair's_order": {"disagree": 0}, "mean_difference": 0.725, "mean_absolute_difference_as_percent_of_the_mean_size": 30.3, "mean_absolute_difference_in_changes_between_members_as_percent_of_their_mean_size": 5.3}, "r²SCAN against HSE06": {"on_each_member's_sign": {"agree": 2, "disagree": 0}, "on_each_pair's_order": {"disagree": 0}, "mean_difference": -0.835, "mean_absolute_difference_as_percent_of_the_mean_size": 34.9, "mean_absolute_difference_in_changes_between_members_as_percent_of_their_mean_size": 2.0}}}, {"quantity": "the mean of the two charges' relaxation energies, in eV", "methods_and_checks": ["DFT, in supercells of 120 to 224 sites, with the screened hybrid HSE06, r²SCAN with 1/ε∞ of exact exchange (DD-r²SCAN), the middle-range hybrid HISS and plain r²SCAN. Each has its own band edges and its own curves, along the line between the two charges' minima. A small v is a vacancy. These missed their lab check: 20 in HSE06, mostly in GaN, were too large by 0.17 eV on average (53% of their mean), as an offset and not a factor, though changes within a host were good to 28%."], "members": [{"member": "(+1/0)", "note": "Its own record has further notes. In r²SCAN the relaxation energy of Ge_Si–N_O(+1) is from a calculated point that the curves leave out, where the carrier has partly spread.", "HSE06": 1.55, "DD-r²SCAN": 1.72, "HISS": 1.7}, {"member": "(0/-1)", "note": "Its own record has further notes.", "HSE06": 1.27, "HISS": 1.33}]}, {"quantity": "the classical barrier to capturing a hole, in eV, where the level is in the gap and the curves give one under 2.5", "methods_and_checks": ["DFT, in supercells of 120 to 224 sites, with the screened hybrid HSE06, r²SCAN with 1/ε∞ of exact exchange (DD-r²SCAN), the middle-range hybrid HISS and plain r²SCAN. Each has its own band edges and its own curves, along the line between the two charges' minima. A small v is a vacancy. These missed their lab check: half of 16 in HSE06 were 0.12 to 2.3 eV where the measured activation energy is under 0.09, so a high one doesn't show that the real capture is slow."], "members": [{"member": "(+1/0)", "note": "Its own record has further notes. r²SCAN's rests on an extended curve.", "HSE06": 0.01, "HISS": 0.01}, {"member": "(0/-1)", "note": "Its own record has further notes. r²SCAN's rests on an extended curve."}]}]}